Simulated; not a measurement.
{"material": "amorphous SiO₂/largely crystalline HfO₂ with an oxide layer of 75% Ga and 25% Mo", "family": "dipole layers between amorphous silica and largely crystalline hafnia", "design": {"dopant": "Mo", "codopant": "Ga", "share": 75}, "added_cations_1e14_per_cm2": {"Ga": 5.44, "Mo": 1.81}, "method": "Learned potentials made this structure. NEP89 quenched the two films, and PET-MAD relaxed them, and then, with every mass set to 25 u, melted the middle of the stack at 5000 K, held it at 3200 K for 4.5 ps, cooled it to 1400 K in 9 ps and then to 100 K, and relaxed it. r²SCAN at 500 eV (PAW, Γ point, dipole correction) then relaxed it for up to 12 steps, towards 0.12 eV/Å. Atoms tagged 0 stayed where the potentials put them, and those tagged 2 moved as one body. The undoped stacks' and crystalline oxides' values were calculated beforehand in the DFT code, with the same PAW files. A threshold shift is the vacuum step of a blank, which is the same stack with a layer of HfO₂, less this stack's.", "check_against_measurements": "This method missed its check: for six elements, differences between mean shifts were 0.32 V off, where 0.25 was allowed and predicting no change gives 0.44. That supports a large change's direction, and not its size. The other quantities are unchecked. No measured shift was compared for Ga. No measured shift was compared for Mo.", "limits": "There is no silicon channel, gate metal or fixed charge, and the layer was put at the interface by hand. The potentials have no explicit long-range electrostatics. PET-MAD's energies favour large dipoles more than r²SCAN's do, so it probably exaggerates differences between layers. The slab's free faces can set its gap. The melt's height is fixed by an assumed volume for each oxide, which the added thickness mostly repeats.", "note": "This is one small glass. Its step scatters from glass to glass by 0.6 to 1.2 V, depending on the layer, so only the mean of many is a prediction. A state's shares are as the DFT code divides it among the atoms, and another division would give other shares.", "zero_of_the_shifts": "The blank only adds HfO₂ to HfO₂, which should shift nothing, yet its vacuum step lies 0.26 ± 0.05 V from that of the stack with no layer, for an unknown cause. So the zero of these shifts is unsure by about that much, and those from the blank were mostly more negative than the measured ones.", "threshold_shift_of_all_cells_V": {"mean": 0.204, "standard_error": 0.068, "cells": 126, "mean_from_the_stack_with_no_layer": 0.467}, "r2SCAN": {"vacuum_step_hafnia_less_silica_eV": -2.429, "slab_gap_eV": 2.782, "highest_filled_state_shares": {"O": 0.95, "Si": 0.03, "Hf": 0.0, "Ga": 0.03, "Mo": 0.0}, "lowest_empty_state_shares": {"O": 0.38, "Si": 0.0, "Hf": 0.03, "Ga": 0.01, "Mo": 0.58}, "threshold_shift_V": 1.001, "largest_force_left_eV_per_angstrom": 0.096, "dopants": {"Ga": {"effective_coordination_number": 3.93, "oxygen_bond_angstrom": 1.867, "share_of_its_oxygens_on_Si": 0.42, "share_of_its_oxygens_on_Hf": 0.42}, "Mo": {"effective_coordination_number": 3.87, "oxygen_bond_angstrom": 1.768, "share_of_its_oxygens_on_Si": 0.0, "share_of_its_oxygens_on_Hf": 0.5}}, "Si_O_Si_bridges": 41, "oxygens_on_one_Si": 14, "O_O_bonds": 0}, "structure_from_the_learned_potentials": {"cell_angstrom": [10.5, 10.5, 29.0], "elements": "O Si Si Si O O O Si O O O Si Si O Si O Si Si Si O Si O O Si O O O Si Si O O O O O Si O O Si O O Si O O O O Si O O Si O O O O Si O Si O O O Si Si O O Si O O O O O O O O O O O O O O O Hf O O O Hf O O O Hf O O Hf O Hf O O O O Hf O O O Hf O O Hf O O Hf Hf Hf O O O Hf O Hf O O O O O Hf Hf Hf Hf O O O Hf Hf O O Hf O O O Hf Hf Hf O Hf O O O Ga Ga O Mo O O O O O O O Ga O O O O Ga O Ga Ga O Mo O", "tags": "00111100000110111001000110100110001110100111110011010100111110001101111012212111111212121221211121122221122121122121221212122111122212221121222111111111111111111111111", "positions_angstrom": [[3.377, 3.662, 5.803], [4.443, 4.417, 6.787], [7.214, 6.652, 8.936], [5.24, 1.444, 13.233], [7.902, 6.646, 12.365], [2.493, 4.64, 13.27], [4.053, 10.207, 8.252], [3.452, 9.07, 7.249], [10.32, 10.194, 5.617], [0.429, 7.787, 6.9], [9.6, 4.135, 7.115], [4.245, 6.92, 16.337], [4.43, 0.282, 9.69], [0.727, 4.237, 5.159], [7.153, 5.792, 16.774], [5.972, 1.732, 11.851], [4.682, 6.824, 13.483], [1.226, 7.245, 8.248], [0.24, 4.218, 8.233], [7.202, 4.207, 16.997], [5.361, 7.169, 6.731], [0.87, 9.965, 8.072], [9.397, 2.346, 5.126], [9.604, 8.541, 10.032], [0.654, 1.294, 9.986], [4.699, 8.564, 6.345], [7.798, 4.189, 11.588], [9.644, 3.925, 5.528], [10.428, 0.563, 8.747], [4.107, 6.17, 14.894], [9.316, 10.045, 9.404], [4.219, 6.012, 6.664], [7.773, 5.666, 7.759], [6.551, 6.678, 5.739], [1.061, 2.512, 10.97], [5.619, 8.082, 13.864], [9.725, 3.927, 9.51], [0.819, 9.331, 6.572], [4.367, 0.047, 13.409], [2.749, 7.837, 8.087], [1.814, 3.294, 6.006], [8.381, 7.62, 9.47], [1.528, 9.353, 13.158], [3.686, 9.874, 10.77], [4.343, 2.758, 13.461], [3.252, 3.471, 12.496], [6.019, 4.172, 6.394], [0.948, 5.666, 8.345], [7.036, 0.854, 10.972], [6.066, 0.27, 9.803], [9.992, 1.498, 7.493], [9.809, 8.621, 11.623], [1.41, 1.772, 5.596], [3.482, 3.356, 9.676], [2.364, 9.515, 6.121], [7.235, 5.285, 6.249], [5.612, 6.302, 16.879], [1.838, 3.57, 9.966], [0.507, 7.854, 9.563], [8.888, 3.31, 10.776], [6.906, 5.575, 11.732], [4.112, 3.984, 8.312], [5.928, 7.349, 8.259], [10.37, 1.303, 5.912], [6.551, 5.886, 10.193], [10.194, 3.0, 11.744], [1.483, 3.366, 7.604], [7.607, 10.248, 11.974], [3.836, 1.793, 9.667], [1.599, 7.066, 15.306], [3.999, 3.953, 11.107], [8.346, 4.826, 5.133], [7.003, 9.134, 16.101], [3.448, 5.316, 22.057], [10.447, 0.065, 22.054], [8.572, 1.444, 20.279], [6.947, 7.843, 21.866], [2.588, 1.714, 15.243], [2.143, 4.288, 16.186], [3.386, 7.66, 19.705], [4.848, 3.373, 16.006], [3.296, 2.047, 18.038], [8.711, 6.6, 20.28], [10.448, 3.842, 23.442], [9.177, 8.487, 14.33], [8.696, 2.548, 23.814], [6.974, 1.716, 18.174], [1.697, 1.179, 22.336], [3.942, 9.415, 19.076], [5.197, 7.801, 23.822], [3.448, 3.84, 23.439], [6.286, 1.128, 14.456], [5.199, 1.178, 22.336], [8.733, 3.908, 19.536], [10.439, 1.33, 18.523], [5.52, 5.687, 12.637], [3.446, 2.589, 21.853], [6.623, 2.356, 16.176], [4.044, 8.532, 16.073], [1.701, 4.988, 23.873], [3.447, 0.062, 22.05], [8.698, 6.434, 22.353], [1.697, 2.548, 23.807], [3.186, 6.899, 17.669], [3.391, 3.012, 19.85], [8.698, 10.245, 23.87], [10.448, 5.318, 22.061], [7.17, 7.787, 19.7], [10.447, 9.098, 23.449], [1.702, 8.266, 16.948], [0.2, 6.156, 13.46], [5.198, 2.547, 23.808], [10.44, 2.593, 21.855], [10.404, 2.881, 19.805], [5.198, 4.987, 23.872], [10.433, 7.58, 19.655], [10.439, 7.845, 21.867], [8.695, 7.802, 23.828], [7.76, 3.209, 14.287], [6.946, 2.591, 21.854], [9.018, 9.073, 19.672], [8.697, 1.181, 22.339], [5.174, 0.3, 18.544], [5.2, 6.43, 22.35], [6.949, 3.84, 23.441], [1.621, 3.876, 19.584], [5.132, 1.449, 20.187], [5.279, 6.992, 20.097], [5.437, 9.67, 15.1], [3.448, 9.096, 23.445], [6.95, 5.316, 22.058], [1.699, 10.243, 23.867], [8.624, 0.248, 18.583], [5.196, 10.243, 23.868], [1.695, 7.802, 23.82], [8.699, 4.989, 23.874], [6.961, 3.036, 19.777], [8.709, 8.248, 16.332], [6.948, 9.096, 23.448], [8.715, 1.784, 16.19], [1.698, 6.431, 22.35], [6.948, 0.063, 22.054], [3.445, 7.841, 21.865], [1.476, 8.893, 19.196], [1.307, 5.044, 14.597], [8.952, 6.693, 13.762], [8.143, 1.919, 10.379], [9.254, 2.363, 14.595], [9.587, 0.881, 13.641], [1.687, 6.616, 20.252], [10.454, 7.423, 17.593], [1.878, 10.184, 16.993], [9.474, 9.848, 17.065], [5.198, 0.736, 16.603], [2.179, 2.25, 12.112], [1.52, 0.26, 18.692], [1.91, 1.309, 20.203], [5.17, 3.96, 19.634], [7.744, 6.93, 17.855], [0.038, 3.582, 14.722], [3.161, 9.481, 12.402], [6.745, 9.624, 18.891], [9.102, 9.718, 12.86], [1.469, 7.6, 13.509], [3.332, 7.502, 12.763], [3.174, 2.837, 16.332], [8.088, 6.271, 15.47]]}, "structure_after_r2SCAN": {"cell_angstrom": [10.5, 10.5, 29.0], "elements": "O Si Si Si O O O Si O O O Si Si O Si O Si Si Si O Si O O Si O O O Si Si O O O O O Si O O Si O O Si O O O O Si O O Si O O O O Si O Si O O O Si Si O O Si O O O O O O O O O O O O O O O Hf O O O Hf O O O Hf O O Hf O Hf O O O O Hf O O O Hf O O Hf O O Hf Hf Hf O O O Hf O Hf O O O O O Hf Hf Hf Hf O O O Hf Hf O O Hf O O O Hf Hf Hf O Hf O O O Ga Ga O Mo O O O O O O O Ga O O O O Ga O Ga Ga O Mo O", "tags": "00111100000110111001000110100110001110100111110011010100111110001101111012212111111212121221211121122221122121122121221212122111122212221121222111111111111111111111111", "positions_angstrom": [[3.377, 3.662, 5.803], [4.443, 4.417, 6.787], [7.239, 6.672, 8.922], [5.51, 1.467, 13.231], [8.212, 6.563, 12.349], [2.841, 4.69, 13.306], [4.053, 10.207, 8.252], [3.452, 9.07, 7.249], [10.32, 10.194, 5.617], [0.429, 7.787, 6.9], [9.6, 4.135, 7.115], [4.792, 6.963, 16.369], [4.588, 0.272, 9.651], [0.727, 4.237, 5.159], [7.706, 5.813, 16.761], [6.13, 1.702, 11.79], [5.048, 6.866, 13.524], [1.226, 7.245, 8.248], [0.24, 4.218, 8.233], [7.739, 4.226, 17.003], [5.361, 7.169, 6.731], [0.87, 9.965, 8.072], [9.397, 2.346, 5.126], [9.634, 8.538, 10.017], [0.712, 1.296, 9.982], [4.699, 8.564, 6.345], [7.914, 4.127, 11.593], [9.644, 3.925, 5.528], [10.428, 0.563, 8.747], [4.535, 6.217, 14.955], [9.334, 10.059, 9.44], [4.219, 6.012, 6.664], [7.773, 5.666, 7.759], [6.551, 6.678, 5.739], [1.197, 2.487, 10.98], [6.038, 8.099, 13.876], [9.809, 3.923, 9.54], [0.819, 9.331, 6.572], [4.693, 0.045, 13.484], [2.749, 7.837, 8.087], [1.814, 3.294, 6.006], [8.395, 7.671, 9.425], [1.809, 9.356, 13.119], [3.954, 9.886, 10.813], [4.563, 2.745, 13.443], [3.459, 3.467, 12.495], [6.019, 4.172, 6.394], [0.948, 5.666, 8.345], [7.196, 0.82, 10.922], [6.235, 0.247, 9.734], [9.992, 1.498, 7.493], [9.899, 8.581, 11.602], [1.41, 1.772, 5.596], [3.596, 3.333, 9.69], [2.364, 9.515, 6.121], [7.235, 5.285, 6.249], [6.17, 6.336, 16.855], [1.969, 3.536, 9.99], [0.524, 7.852, 9.557], [9.015, 3.271, 10.792], [7.135, 5.561, 11.736], [4.112, 3.984, 8.312], [5.928, 7.349, 8.259], [10.37, 1.303, 5.912], [6.696, 5.903, 10.229], [10.325, 2.979, 11.77], [1.483, 3.366, 7.604], [7.808, 10.29, 11.997], [4.004, 1.784, 9.675], [2.036, 7.108, 15.317], [4.166, 3.943, 11.095], [8.346, 4.826, 5.133], [7.53, 9.163, 16.044], [4.121, 5.332, 22.068], [11.12, 0.081, 22.065], [9.239, 1.454, 20.287], [7.62, 7.859, 21.878], [3.054, 1.76, 15.346], [2.632, 4.355, 16.233], [4.027, 7.703, 19.715], [5.376, 3.403, 15.948], [3.902, 2.13, 18.042], [9.365, 6.621, 20.286], [11.121, 3.858, 23.454], [9.573, 8.508, 14.277], [9.369, 2.564, 23.825], [7.616, 1.731, 18.167], [2.371, 1.194, 22.348], [4.58, 9.474, 19.117], [5.87, 7.816, 23.834], [4.121, 3.856, 23.451], [6.634, 1.226, 14.403], [5.872, 1.194, 22.348], [9.392, 3.908, 19.543], [11.084, 1.344, 18.512], [5.796, 5.69, 12.681], [4.119, 2.605, 21.865], [7.153, 2.396, 16.143], [4.591, 8.576, 16.118], [2.374, 5.004, 23.885], [4.121, 0.078, 22.062], [9.371, 6.45, 22.365], [2.37, 2.564, 23.819], [3.756, 6.935, 17.7], [4.056, 3.044, 19.868], [9.371, 10.261, 23.882], [11.122, 5.334, 22.072], [7.827, 7.802, 19.702], [11.12, 9.114, 23.461], [2.262, 8.303, 16.956], [0.587, 6.187, 13.49], [5.871, 2.563, 23.82], [11.113, 2.609, 21.867], [11.061, 2.885, 19.814], [5.871, 5.003, 23.884], [11.082, 7.602, 19.666], [11.112, 7.861, 21.879], [9.368, 7.818, 23.84], [8.228, 3.248, 14.288], [7.619, 2.607, 21.866], [9.664, 9.095, 19.671], [9.37, 1.197, 22.351], [5.845, 0.316, 18.562], [5.873, 6.446, 22.362], [7.622, 3.856, 23.453], [2.277, 3.895, 19.648], [5.805, 1.47, 20.204], [5.928, 7.029, 20.11], [5.93, 9.71, 15.083], [4.121, 9.112, 23.457], [7.623, 5.332, 22.07], [2.372, 10.259, 23.879], [9.271, 0.265, 18.572], [5.87, 10.259, 23.88], [2.368, 7.818, 23.832], [9.373, 5.005, 23.886], [7.621, 3.032, 19.776], [9.228, 8.276, 16.285], [7.621, 9.112, 23.46], [9.232, 1.772, 16.114], [2.371, 6.447, 22.362], [7.622, 0.079, 22.065], [4.118, 7.857, 21.877], [2.122, 8.926, 19.224], [1.717, 5.105, 14.664], [9.332, 6.73, 13.676], [8.297, 1.891, 10.345], [9.732, 2.382, 14.52], [9.972, 0.874, 13.576], [2.351, 6.649, 20.272], [11.04, 7.458, 17.642], [2.467, 10.212, 17.006], [10.041, 9.853, 17.022], [5.806, 0.757, 16.633], [2.32, 2.283, 12.149], [2.179, 0.289, 18.702], [2.551, 1.329, 20.219], [5.833, 3.975, 19.638], [8.311, 6.945, 17.841], [0.531, 3.572, 14.738], [3.486, 9.51, 12.457], [7.397, 9.632, 18.886], [9.354, 9.761, 12.824], [1.833, 7.615, 13.514], [3.701, 7.563, 12.839], [3.696, 2.924, 16.354], [8.611, 6.285, 15.453]]}, "run_times": ["melt and quench of 2 cells with the learned potential PET-MAD, 64 runs (167 atoms): 2,276 to 6,122 s each on 4 vCPUs (AMD EPYC, Intel Xeon).", "r²SCAN relaxation, 128 runs (167 atoms): 87 to 890 s each on 16 vCPUs (AMD EPYC, Intel Xeon).", "HSE06 single point, 4 runs (167 atoms): 673 to 1,024 s each on 16 vCPUs (AMD EPYC, Intel Xeon)."]}